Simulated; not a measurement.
{"formula": "CaPtIn", "space_group": "Pnma", "property": "optical response and colour of a metal", "method": {"name": "r²SCAN", "program": "dft", "known_error": "In our tests on 21 metals, its reflectance near 633 nm missed the measured one by 4 percentage points in the median, but by 19 to 28 in copper, TiN and AuAl₂, and in an earlier test by 38 in VN."}, "notes": ["The spectrum is that of independent particles, without local fields or spin–orbit coupling. The free electrons' damping isn't calculated, but taken as 0.1 eV. The transitions between bands are smeared by 0.1 eV, and their lifetimes, which would smooth peaks and dips, are left out.", "A reflectance is a flat surface's at normal incidence, and the colour is that of its mirror reflection in daylight. They and ε are means over polarisations. The film is free-standing and has that mean ε, and the sunlight is AM1.5G. The sphere is far smaller than the wavelength, and a value for a range is a mean over photon energy. The dip is the lowest clear local minimum from 390 to 750 nm, and its place is only rough.", "The lowest plasmon is taken as the first energy at which ε₁ rises through zero with an ε₂ under 2, or under 5 if that zero is sharp. The strongest peak of energy loss can lie far higher. Over 8 eV ε₁ often grazes zero, so the plasmon can be many eV wide, and another zero could have counted. Its energy hasn't been tested against measurement."], "structure": {"cell": {"a": 7.283, "b": 4.389, "c": 8.403}, "sites": [["Ca", "4c", 0.0307, 0.25, 0.1775], ["Pt", "4c", 0.2685, 0.25, 0.8767], ["In", "4c", 0.1487, 0.25, 0.5649]], "relaxed_in": "r²SCAN", "starting_structure": "a measured one from the Crystallography Open Database"}, "values": {"unscreened_plasma_energy_of_free_electrons_eV": 4.41, "least_unscreened_plasma_energy_over_polarisations_eV": 3.99, "polarisation_of_plasmon_and_onset": "along b", "lowest_plasmon_eV": 11.15, "interband_onset_eV": null, "reflectance_percent": {"450 nm": 49, "550 nm": 46, "633 nm": 53, "650 nm": 54}, "permittivity_at_633_nm": {"ε1": -3.7, "ε2": 12}, "dip_in_reflectance": {"wavelength_nm": 560, "reflectance_percent": 46}, "interband_ε2": {"0.5 eV": 55, "0.75 eV": 45, "1 eV": 30, "1.25 eV": 20, "1.5 eV": 16, "2 eV": 12, "3 eV": 11, "5 eV": 4.5}, "plasmonic_quality_−ε1/ε2_at_633_nm": 0.3, "colour_CIELAB": {"L*": 75, "a*": 4, "b*": -1, "C*": 4}, "sunlight_absorbed_by_an_opaque_piece_percent": 40, "daylight_through_a_10_nm_film_percent": 36, "width_of_hyperbolic_range_eV": 0.0, "absorption_of_a_small_sphere_in_water_um2_per_um3": {"400 to 700 nm": 21, "700 to 1350 nm": 6.7}, "mean_interband_ε2_from_800_to_2500_nm": 32}, "ground_state": {"method": "r²SCAN", "program": "dft", "energy_above_hull_meV_per_atom": 0, "magnetic_order": "none"}, "notes_on_the_results": {"notes": ["The free electrons' plasma energy is 4.41 eV (4.1 along a, 5.1 along b and 4.0 along c). The plasmon is given for light polarised along b, where the crystal conducts best. That polarisation's ε₁ first rises through zero at 6.54 eV, but with an ε₂ of 3.0 that is too damped to count as a plasmon. With such a loss a zero counts only if its width is under a fifth of its energy, and this one's is 2.12 eV. The lowest zero that is sharp, or has little loss, is the plasmon at 11.15 eV.", "Up to 8 eV, the mean ε₂ of the transitions between bands has a local peak of 14 at 2.8 eV. For light polarised along b, the ε₂ of the transitions between bands is already over 1 at 0.3 eV, the lowest energy that is looked at, so no onset is given. A clear window, in which it stays under 1 just above the plasmon, is looked for only where the plasmon lies under 5 eV.", "At 633 nm, depending on the polarisation, it reflects 51% along a, 55% along b and 53% along c, a contrast of 4 points.", "The absorption of a small sphere of it in water has no strong, clear peak between 0.5 and 5 eV, but rises to 99 μm² per μm³ by 5 eV. The sphere's plasmon needs ε₁ near −3.5 and a small ε₂.", "From 6.07 eV to 7.55 eV, ε₁ is negative for one polarisation and positive for another, and that is the widest of several such stretches. But to count as hyperbolic it has to be larger in size than ε₂ in both, and no such range is 0.05 eV wide. Within that stretch it comes nearest at 6.84 eV, where ε is −0.37 + 4.1i along a, 0.82 + 3.4i along b and −0.82 + 2.5i along c."]}, "run_times": {"this_property": ["r²SCAN single point with independent-particle optics (12 atoms, 224 k-points, 116 empty bands): 48 min on 4 vCPUs (AMD EPYC)."]}}